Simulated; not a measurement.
{"formula": "Sr4V2O9", "space_group": "P-3c1", "property": "Seebeck coefficient against doping and temperature", "of": {"carriers": "holes"}, "method": {"name": "Boltzmann equation at a constant relaxation time, on r²SCAN's bands with spin–orbit coupling", "program": "The DFT code and BoltzTraP2 26.3.1", "known_error": "In our only tests with gaps over 1 eV in r²SCAN, on three oxides and TiCoSb, whose gaps reach 2.2 eV, it fell short of all 14 measured coefficients, typically by a third. Our checks add no k-points between the lines that a note describes, so a value can occasionally be off by several times what they show, above all where many bands cross near an edge, as in a supercell."}, "notes": ["Each mass is that of one parabolic band with as many holes and the same conductivity or Seebeck coefficient.", "While one sign of carrier conducts, the coefficient depends on how the relaxation time changes with energy, and not on its length. The second set of values has scattering in proportion to the density of states, which in doped crystals missed measurements by more, nearly always falling short, and sometimes had the wrong sign.", "Doping only moves the Fermi level in the static crystal's bands, which is crude at 10²¹ per cm³. Phonon drag and polarons are left out, and whether the crystal can be so doped or so heated isn't calculated.", "The remaining notes are on the crystal's structure and ground state.", "In our tests on thirteen oxides of pentavalent V, the gap in r²SCAN was from 13% narrower than the measured one to 30% wider, and more often wider."], "caution": "Some of these results are doubtful; see the notes after them.", "structure": {"cell": {"a": 5.773, "c": 14.731}, "sites": [["Sr", "4d", "1/3", "2/3", 0.035], ["Sr", "4d", "1/3", "2/3", 0.2995], ["V", "4c", 0, 0, 0.1499], ["O", "6f", 0.243, 0, 0.25], ["O", "12g", 0.0472, 0.2957, 0.9062]], "relaxed_in": "r²SCAN", "starting_structure": "a guess, made by putting other elements into a known structure and scaling its cell"}, "values": {"net_doping_per_cm3": [1e+18, 1e+19, 1e+20, 1e+21], "seebeck_coefficient_microvolt_per_K": {"300 K": [822, 624, 425, 222], "600 K": [834, 636, 437, 234], "900 K": [856, 657, 459, 258]}, "seebeck_coefficient_with_scattering_by_density_of_states_microvolt_per_K": {"300 K": [851, 653, 455, 258], "600 K": [858, 660, 461, 258], "900 K": [867, 669, 470, 268]}, "seebeck_coefficient_by_axis_microvolt_per_K": {"a": {"300 K": [824, 625, 426, 223], "600 K": [834, 636, 437, 234], "900 K": [853, 654, 456, 255]}, "c": {"300 K": [767, 568, 369, 164], "600 K": [832, 634, 435, 241], "900 K": [964, 767, 569, 382]}}, "conductivity_over_relaxation_time_1e18_per_ohm_m_s": {"300 K": [0.0011, 0.011, 0.11, 1.1], "600 K": [0.00082, 0.0082, 0.082, 0.79], "900 K": [0.00069, 0.0069, 0.069, 0.67]}, "conductivity_over_relaxation_time_by_axis_1e18_per_ohm_m_s": {"a": {"300 K": [0.0016, 0.016, 0.16, 1.5], "600 K": [0.0012, 0.012, 0.12, 1.2], "900 K": [0.001, 0.01, 0.1, 0.98]}, "c": {"300 K": [8.4e-05, 0.00084, 0.0083, 0.072], "600 K": [4.7e-05, 0.00047, 0.0047, 0.043], "900 K": [5.1e-05, 0.00051, 0.0051, 0.05]}}, "fermi_level_below_the_valence_band_top_eV": {"300 K": [-0.2, -0.14, -0.08, -0.01], "600 K": [-0.43, -0.31, -0.19, -0.07], "900 K": [-0.67, -0.49, -0.31, -0.12]}, "conductivity_mass_in_electron_masses": {"300 K": [26, 26, 26, 27], "600 K": [34, 34, 34, 36], "900 K": [41, 41, 41, 42]}, "seebeck_mass_in_electron_masses": {"300 K": [13, 13, 13, 12], "600 K": [7.0, 7.0, 6.9, 6.4], "900 K": [5.5, 5.5, 5.5, 5.2]}, "highest_power_factor_over_relaxation_time_1e10_W_per_m_K2_s": {"300 K": 5.2, "600 K": 4.3, "900 K": 4.5}, "doping_at_that_power_factor_per_cm3": {"300 K": 1e+21, "600 K": 1e+21, "900 K": 1e+21}, "seebeck_coefficient_at_that_power_factor_microvolt_per_K": {"300 K": 222, "600 K": 234, "900 K": 258}, "gap_of_these_bands_eV": 2.24}, "ground_state": {"method": "r²SCAN", "program": "dft", "energy_above_hull_meV_per_atom": 233, "magnetic_order": "none"}, "notes_on_the_results": {"notes": ["The holes are so heavy that they may hop rather than move in bands, which the calculation assumes.", "The bands have a gap of 2.24 eV, against a gap of 2.25 eV without spin–orbit coupling.", "The sums count the calculated bands' states within 1.2 eV of the band edges, with BoltzTraP2's limit on the Fermi function's argument (fd._FD_XMAX) set to 60. For the second set, our script finds the mean squared velocity at each energy in bins of 0.005 meV, on up to eight randomly shifted k-meshes.", "BoltzTraP2 interpolated the bands from 255 k-points that symmetry leaves distinct, and misses further points near the edges by about 1 meV. The crystal's lattice planes lie up to 14.7 Å apart, so each k-point near a band edge was put on a line of 16 across the zone, at right angles to those planes. As a check, the sums were repeated with lines of half as many, and with a Fourier series that is smoother from one line to the next, each time with other random shifts. That changes the given tables of Seebeck coefficients and conductivities by 4% or less, with a coefficient's size taken as at least 86 μV/K and at most 500.", "The values without an axis are for grains of all orientations side by side. It can conduct under 5% as well along c as it does at best, so the coefficient there is of little use.", "The highest power factor is sought among the dopings of 10¹⁷ to 10²¹ per cm³ that give the coefficient the carriers' own sign, and leave the Fermi level within 0.5 eV of the gap. At 300, 600 and 900 K it is still rising at one of those limits."]}, "run_times": {"this_property": ["r²SCAN+SOC single point with band energies, 2 runs (30 atoms, 36 k-points): 20 s (bands at 19 k-points) and 46 s (bands at 40 k-points) on 16 vCPUs (AMD EPYC).", "r²SCAN+SOC single point with band energies, 2 runs (30 atoms, 36 k-points, bands at 121 k-points): 1.9 to 5.1 min each on 16 vCPUs (Intel Xeon).", "BoltzTraP2, band interpolation and Boltzmann transport, 3 runs (30 atoms, 26 bands): from 17 s (131 irreducible k-points) to 24 s (255 irreducible k-points) on 4 vCPUs (AMD EPYC), summing to 65 s.", "Together these used 2.2 vCPU-hours."]}}